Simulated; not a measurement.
{"formula": "Mg2C3", "space_group": "C2/m", "property": "Seebeck coefficient against doping and temperature", "of": {"carriers": "holes"}, "method": {"name": "Boltzmann equation at a constant relaxation time, on HSE06's bands with spin–orbit coupling, as our own script fitted them to its levels and r²SCAN's", "program": "The DFT code and BoltzTraP2 26.3.1"}, "notes": ["BoltzTraP2 interpolated the bands from 682 k-points that symmetry leaves distinct, and misses further points near the edges by about 2 meV.", "Each mass is that of one parabolic band with as many holes and the same conductivity or Seebeck coefficient.", "The values without an axis are for grains of all orientations side by side. In so low a symmetry the axes are the conductivity's principal ones, which are found anew at each doping and temperature.", "While one sign of carrier conducts, the coefficient depends on how the relaxation time changes with energy, and not on its length. The second set of values has scattering in proportion to the density of states, which in doped crystals missed measurements by more, nearly always falling short, and sometimes had the wrong sign.", "Doping only moves the Fermi level in the static crystal's bands, which is crude at 10²¹ per cm³. Phonon drag and polarons are left out, and whether the crystal can be so doped or so heated isn't calculated.", "The remaining notes are on the crystal's structure and ground state.", "The gap in r²SCAN is typically 20 to 30% too narrow, by our tests."], "caution": "Some of these results are doubtful; see the notes after them.", "structure": {"cell": {"a": 4.773, "b": 4.678, "c": 5.012, "beta": 104.31}, "sites": [["Mg", "4i", 0.3083, 0, 0.6984], ["C", "2a", 0, 0, 0], ["C", "4i", 0.1957, 0, 0.2386]], "relaxed_in": "r²SCAN", "starting_structure": "a calculated one from the Materials Cloud three-dimensional crystals database, as copied in the data set Massive Atomic Diversity"}, "values": {"net_doping_per_cm3": [1e+18, 1e+19, 1e+20, 1e+21], "seebeck_coefficient_microvolt_per_K": {"300 K": [579, 381, 190, 100], "600 K": [706, 508, 316, 169], "900 K": [788, 590, 394, 217]}, "seebeck_coefficient_with_scattering_by_density_of_states_microvolt_per_K": {"300 K": [549, 351, 158, -20], "600 K": [618, 419, 223, 54], "900 K": [681, 483, 287, 116]}, "seebeck_coefficient_by_axis_microvolt_per_K": {"best conducting": {"300 K": [572, 374, 182, 88], "600 K": [687, 489, 298, 154], "900 K": [769, 571, 376, 203]}, "second": {"300 K": [586, 388, 194, 89], "600 K": [702, 504, 311, 212], "900 K": [838, 640, 442, 246]}, "third": {"300 K": [618, 421, 229, 148], "600 K": [784, 586, 391, 163], "900 K": [786, 589, 393, 219]}}, "conductivity_over_relaxation_time_1e18_per_ohm_m_s": {"300 K": [0.024, 0.24, 2.5, 23], "600 K": [0.023, 0.23, 2.3, 22], "900 K": [0.021, 0.21, 2.1, 20]}, "conductivity_over_relaxation_time_by_axis_1e18_per_ohm_m_s": {"best conducting": {"300 K": [0.051, 0.51, 5.1, 43], "600 K": [0.045, 0.45, 4.4, 37], "900 K": [0.037, 0.37, 3.7, 33]}, "second": {"300 K": [0.014, 0.14, 1.5, 14], "600 K": [0.014, 0.14, 1.4, 15], "900 K": [0.014, 0.14, 1.5, 15]}, "third": {"300 K": [0.007, 0.071, 0.8, 14], "600 K": [0.012, 0.12, 1.2, 12], "900 K": [0.012, 0.12, 1.2, 12]}}, "fermi_level_below_the_valence_band_top_eV": {"300 K": [-0.11, -0.05, 0.02, 0.16], "600 K": [-0.28, -0.16, -0.04, 0.12], "900 K": [-0.49, -0.31, -0.13, 0.08]}, "conductivity_mass_in_electron_masses": {"300 K": [1.2, 1.2, 1.1, 1.2], "600 K": [1.2, 1.2, 1.2, 1.3], "900 K": [1.3, 1.3, 1.3, 1.4]}, "seebeck_mass_in_electron_masses": {"300 K": [1.9, 1.9, 1.9, 3.6], "600 K": [2.6, 2.6, 2.7, 3.6], "900 K": [3.3, 3.3, 3.3, 3.7]}, "highest_power_factor_over_relaxation_time_1e10_W_per_m_K2_s": {"300 K": 24, "600 K": 62, "900 K": 95}, "doping_at_that_power_factor_per_cm3": {"300 K": 1e+21, "600 K": 1e+21, "900 K": 1e+21}, "seebeck_coefficient_at_that_power_factor_microvolt_per_K": {"300 K": 100, "600 K": 169, "900 K": 217}, "gap_of_these_bands_eV": 2.3}, "ground_state": {"method": "r²SCAN", "program": "dft", "energy_above_hull_meV_per_atom": 112, "magnetic_order": "none"}, "notes_on_the_results": {"notes": ["The bands are r²SCAN's, corrected by a fit to HSE06's own levels at 82 k-points. Near the edges the fit misses a point that is left out of it by about 2 meV, on average.", "The bands have a gap of 2.30 eV, against a gap of 1.86 eV in r²SCAN with spin–orbit coupling.", "Within 0.3 eV of their top, the valence bands have maxima at the zone-boundary point k = (0, 0, 0.5) (one valley) and at a point near k = (0.41, 0.3, 0.24) (4 valleys, 0.16 eV lower). Here k is in the reciprocal axes of the conventional cell. Valleys with a barrier of under 15 meV between them count as one.", "The highest power factor is sought among the dopings of 10¹⁷ to 10²¹ per cm³ that give the coefficient the carriers' own sign, and leave the Fermi level within 0.5 eV of the gap. At 300, 600 and 900 K it is still rising at one of those limits.", "The remaining notes are on the crystal's structure and ground state.", "Another structure of this formula, one from the Materials Project in space group Pnnm, lies 53 meV per atom below the crystal."], "on_the_method": {"known_error": "In our only tests with gaps over 1 eV in r²SCAN, on three oxides and TiCoSb, whose gaps reach 2.2 eV, it fell short of all 14 measured coefficients, typically by a third."}}, "run_times": {"this_property": ["r²SCAN+SOC single point with band energies, 4 runs (5 atoms, 192 k-points): from 7 s (bands at 151 k-points) to 12 s (bands at 199 k-points) on 16 vCPUs (AMD EPYC), summing to 37 s.", "r²SCAN+SOC single point with band energies, 2 runs (5 atoms, 192 k-points): 10 s (bands at 38 k-points) and 11 s (bands at 34 k-points) on 4 vCPUs (AMD EPYC).", "Gaussian-process model of a hybrid's correction to the bands, 3 runs: 1 to 2 s each on 4 vCPUs (Intel Xeon), summing to 5 s.", "HSE06+SOC single point with band energies, 2 runs (5 atoms, 108 k-points, light settings): 23 s (bands at 20 k-points) and 25 s (bands at 28 k-points) on 16 vCPUs (AMD EPYC).", "BoltzTraP2, band interpolation and Boltzmann transport (5 atoms, 4 bands, 682 irreducible k-points): 14 s on 4 vCPUs (Intel Xeon).", "BoltzTraP2, band interpolation and search for valleys (5 atoms, 4 bands, 682 irreducible k-points): 12 s on 4 vCPUs (Intel Xeon).", "Together these used 26 vCPU-minutes."]}}